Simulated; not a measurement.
{"formula": "Mn3Co", "space_group": "P-1", "property": "electric field gradients and quadrupole couplings", "method": {"name": "r²SCAN", "program": "dft", "known_error": "In our tests on 74 crystals, none a known magnet or with a U, 83 quadrupole couplings lay typically 10% from the measured ones, but small ones can be far off, and in four salts with nearly degenerate d orbitals Fe's Mössbauer splittings were mostly 1.6 to 3 times too large."}, "notes": ["The gradients are for atoms at rest. Vzz is the tensor's principal value of largest size. A coupling is the size of eQVzz/h, for the isotope's tabulated quadrupole moment Q (Stone, IAEA, INDC(NDS)-0833, 2021). A site's number counts its element's sites in the structure's order.", "The gradients are those of the magnetic state, whose order, uneven filling of the orbitals or slight distortion can give a site a gradient or an asymmetry that the structure's symmetry forbids. Where it makes a site's atoms differ, the largest is given. An NQR line leaves out the hyperfine field of that order, which would split it.", "The remaining notes are on the crystal's structure and ground state.", "r²SCAN puts the magnetic metals Cr, Fe and Co too low in energy beside many of their compounds, so one that has been made can seem unstable, most of all where that element is among its competing phases.", "r²SCAN can give a metal moments that are too large, or that the real one lacks, and can choose the wrong order.", "r²SCAN's large moments on Mn made several metals' volumes over 5% too large in our tests."], "caution": "Some of these results are doubtful; see the notes after them.", "structure": {"cell": {"a": 5.133, "b": 5.135, "c": 6.533, "alpha": 100.81, "beta": 93.08, "gamma": 111.86}, "sites": [["Mn", "1a", 0, 0, 0], ["Mn", "1c", 0, 0.5, 0], ["Mn", "1d", 0.5, 0, 0], ["Mn", "2i", 0.1632, 0.1756, 0.6665], ["Mn", "2i", 0.3392, 0.8253, 0.3345], ["Mn", "2i", 0.3423, 0.332, 0.33], ["Co", "1e", 0.5, 0.5, 0], ["Co", "2i", 0.1626, 0.6703, 0.6675]], "relaxed_in": "r²SCAN", "starting_structure": "a calculated one from the Open Quantum Materials Database"}, "values": {"sites": {"Mn1": {"Vzz_1e21_V_per_m2": 0.3, "asymmetry": 0.85, "isotope": "55Mn", "quadrupole_coupling_size_MHz": 2.38, "highest_NQR_line_MHz": 0.646}, "Mn2": {"Vzz_1e21_V_per_m2": -2.42, "asymmetry": 0.92, "isotope": "55Mn", "quadrupole_coupling_size_MHz": 19.3, "highest_NQR_line_MHz": 5.18}, "Mn3": {"Vzz_1e21_V_per_m2": -3.1, "asymmetry": 0.64, "isotope": "55Mn", "quadrupole_coupling_size_MHz": 24.8, "highest_NQR_line_MHz": 6.96}, "Mn4": {"Vzz_1e21_V_per_m2": -1.71, "asymmetry": 0.82, "isotope": "55Mn", "quadrupole_coupling_size_MHz": 13.7, "highest_NQR_line_MHz": 3.73}, "Mn5": {"Vzz_1e21_V_per_m2": 0.69, "asymmetry": 0.69, "isotope": "55Mn", "quadrupole_coupling_size_MHz": 5.48, "highest_NQR_line_MHz": 1.53}, "Mn6": {"Vzz_1e21_V_per_m2": -1.66, "asymmetry": 0.66, "isotope": "55Mn", "quadrupole_coupling_size_MHz": 13.2, "highest_NQR_line_MHz": 3.7}, "Co1": {"Vzz_1e21_V_per_m2": 0.63, "asymmetry": 0.86, "Vzz_axis": "at 59° to its shortest bond (to Mn)", "isotope": "59Co", "quadrupole_coupling_size_MHz": 6.44, "highest_NQR_line_MHz": 1.27}, "Co2": {"Vzz_1e21_V_per_m2": -0.5, "asymmetry": 0.89, "Vzz_axis": "at 38° to its shortest bond (to Mn)", "isotope": "59Co", "quadrupole_coupling_size_MHz": 5.07, "highest_NQR_line_MHz": 0.994}}}, "ground_state": {"method": "r²SCAN", "program": "dft", "energy_above_hull_meV_per_atom": 96, "magnetic_order": "antiferromagnetic"}, "notes_on_the_results": {"notes": ["By Löwdin's projections, Co1's d orbitals hold 7.86 electrons, and dxy + dx²−y² − (dxz + dyz)/2 − dz² is +0.01, with z along the axis of Vzz; Co2's d orbitals hold 7.84 electrons, and dxy + dx²−y² − (dxz + dyz)/2 − dz² is 0.00, with z along the axis of Vzz. These counts move charge from anions to cations, so they compare only between sites with like neighbours, and to about 0.03 electron. A positive imbalance makes Vzz more positive, but uneven p orbitals, which aren't counted, often outweigh it.", "At Mn1, Mn2, Mn3, Mn4, Mn5 and Mn6, a coarser mesh of k-points may change the gradient by up to a quarter, or by 0.04 × 10²¹ V/m² where it is small.", "Where the asymmetry is near 1, Vzz's sign and axis say little.", "The remaining notes are on the crystal's structure and ground state.", "The crystal's relaxation moved far from the starting structure.", "The crystal's relaxation began in space group P1 with 12 atoms in the primitive cell, and ended within 0.03 Å of the higher symmetry of space group P-1.", "Another structure of this formula, one from the Materials Project in space group Cmcm, lies 32 meV per atom below the crystal."]}, "run_times": {"this_property": ["r²SCAN single point with electric field gradients (24 atoms, 704 k-points, spin-polarised): 3.5 min on 32 vCPUs (AMD EPYC).", "r²SCAN single point with electric field gradients (24 atoms, 300 k-points, spin-polarised): 2.4 min on 16 vCPUs (AMD EPYC).", "r²SCAN single point (24 atoms, 320 k-points, spin-polarised): 3.2 min on 16 vCPUs (AMD EPYC).", "Together these used 3.3 vCPU-hours."]}}